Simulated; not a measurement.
{"formula": "Ca2Au4ZnSi3", "space_group": "P-4m2", "property": "electric field gradients and quadrupole couplings", "method": {"name": "r²SCAN", "program": "dft", "known_error": "These runs use's own PAW data, which differ from the ground state's."}, "notes": ["The gradients are for atoms at rest. Vzz is the tensor's principal value of largest size. A coupling is the size of eQVzz/h, for the isotope's tabulated quadrupole moment Q (Stone, IAEA, INDC(NDS)-0833, 2021). A site's number counts its element's sites in the structure's order.", "Spin–orbit coupling is left out, which can move the gradients at and beside Au. In our tests it moved some heavy elements' by next to nothing, and Bi's in Bi₂Se₃ by over half."], "caution": "Some of these results are doubtful; see the notes after them.", "values": {"sites": {"Ca": {"Vzz_1e21_V_per_m2": 0.96, "asymmetry": 0.44, "isotope": "43Ca", "quadrupole_coupling_size_MHz": 0.942, "highest_NQR_line_MHz": 0.198}, "Au1": {"Vzz_1e21_V_per_m2": -6.49, "asymmetry": 0.0, "Vzz_axis": "along c", "isotope": "197Au", "quadrupole_coupling_size_MHz": 85.8, "highest_NQR_line_MHz": 42.9}, "Au2": {"Vzz_1e21_V_per_m2": -4.01, "asymmetry": 0.0, "Vzz_axis": "along c", "isotope": "197Au", "quadrupole_coupling_size_MHz": 53.0, "highest_NQR_line_MHz": 26.5}, "Au3": {"Vzz_1e21_V_per_m2": 15.9, "asymmetry": 0.04, "Vzz_axis": "at right angles to c", "isotope": "197Au", "quadrupole_coupling_size_MHz": 210, "highest_NQR_line_MHz": 105}, "Zn": {"Vzz_1e21_V_per_m2": -0.38, "asymmetry": 0.0, "isotope": "67Zn", "quadrupole_coupling_size_MHz": 1.13, "highest_NQR_line_MHz": 0.34}, "Si1": {"Vzz_1e21_V_per_m2": -0.8, "asymmetry": 0.0}, "Si2": {"Vzz_1e21_V_per_m2": null}}}, "structure": {"cell": {"a": 4.29, "c": 10.37}, "sites": [["Ca", "2g", 0, 0.5, 0.2474], ["Au", "1a", 0, 0, 0], ["Au", "1b", 0.5, 0.5, 0], ["Au", "2g", 0, 0.5, 0.6343], ["Zn", "1c", 0.5, 0.5, 0.5], ["Si", "1d", 0, 0, 0.5], ["Si", "2g", 0, 0.5, 0.8668]], "relaxed_in": "r²SCAN", "starting_structure": "a calculated one from the Alexandria database"}, "ground_state": {"method": "r²SCAN", "program": "dft", "energy_above_hull_meV_per_atom": 6, "magnetic_order": "none"}, "notes_on_the_results": {"notes": ["In 10²¹ V/m², Vzz comes out as −0.1 (asymmetry 0.95) at Si2. That isn't given as a value, since it changes much with the k-points.", "At Au1, a coarser mesh of k-points changes the gradient by 11%.", "At Au2, a coarser mesh of k-points changes the gradient by 5%.", "By Löwdin's projections in the DFT code, Au1's d orbitals hold 9.58 electrons, and dxy + dx²−y² − (dxz + dyz)/2 − dz² is +0.02, with z along the axis of Vzz; Au2's d orbitals hold 9.58 electrons, and dxy + dx²−y² − (dxz + dyz)/2 − dz² is +0.02, with z along the axis of Vzz; Au3's d orbitals hold 9.58 electrons, and dxy + dx²−y² − (dxz + dyz)/2 − dz² is −0.05, with z along the axis of Vzz. These counts move charge from anions to cations, so they compare only between sites with like neighbours, and to about 0.03 electron. A positive imbalance makes Vzz more positive, but uneven p orbitals, which aren't counted, often outweigh it.", "The gradient at Au1, Au2 and Au3 is less sure than the known error says. Those of linear gold(I) were 11 to 38% too small, and those of square-planar gold(III) up to 1.9 mm/s off, most of all where the measured one is near zero.", "At Ca, Zn and Si1, a coarser mesh of k-points may change the gradient by up to a quarter, or by 0.04 × 10²¹ V/m² where it is small.", "Where the asymmetry is near 1, Vzz's sign and axis say little."]}, "run_times": {"this_property": ["r²SCAN single point with electric field gradients (10 atoms, 2,048 k-points): 2.9 min on 4 vCPUs (Intel Xeon).", "r²SCAN single point with electric field gradients on a coarser k-mesh as a check (10 atoms, 968 k-points): 97 s on 4 vCPUs (Intel Xeon).", "r²SCAN single point (10 atoms, 486 k-points): 36 s on 4 vCPUs (AMD EPYC).", "Together these used 20 vCPU-minutes."]}}